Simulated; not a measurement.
{"what": "Modifying a surface, as before an etch: added N, on bare NiAl(110)", "coverage": "12 N atoms in the cell, which is 13.0 per nm², or 3/2 for each (1×1) cell of the unreconstructed face", "series": "The coverage changes, through 1, 4, 8, 12 and 16 in the cell.", "method": "Plane-wave PAW DFT in our DFT code, with a smooth cutoff centred on 570 eV, a Γ-centred 3×3 mesh, a dipole correction, and Gaussian smearing of 0.2 eV, extrapolated to zero. Slabs and gases were relaxed in r²SCAN+rVV10. RPBE and rev-vdW-DF2 are single points on the r²SCAN+rVV10 structures and lattice, and of those only rev-vdW-DF2 has dispersion. The cell keeps the untreated lattice, so a modified layer can be strained. Energies have no zero-point, thermal or spin–orbit terms, and none is a barrier. Each slab's energy had a search for lower electronic states, spin-polarised ones included. Each gas is the lowest of a few shapes, in each functional's own lowest spin, which needn't be the measured ground state.", "starting_surface": "Al₃₂Ni₃₂, over 92.4 Å². The slab was cut from the bulk crystal, with 4 atomic layers. The lowest 2 are held at the bulk's places.", "search": "Basin hopping with short anneals, on the learned potentials PET-MAD-XS and PET-MAD-S (1.6), which have no spin, tried 13,502 structures, with the added atoms on the surface, in its bonds and beneath it. From the lowest, 200 more were tried on another learned potential. The lowest structures at a neighbouring coverage (after a further search) and with other added elements were also tried here, first on a learned potential. The structure shown was missed by this coverage's own search, and found by a further search from a neighbouring coverage's lowest. The surface's own atoms could move, but none was added or lost. A structure didn't count if a molecule had come off, if two like added atoms had bonded, if one lay among the held atoms, or if it stood over 6 Å above the starting top. DFT calculated 27 of them and relaxed 9, with PET-MAD-S choosing the optimiser's steps. DFT ranked them without spin, apart from the few that had a search for lower states, and then tried 23 of the others again with spin. The lowest in this cell needn't be the real surface's form, nor one that it can reach.", "known_errors": "This kind's check against measurements passed for structures, and missed for energies and levels. In r²SCAN+rVV10, 25 bond lengths of adatoms on metals, Si and Ge were off by a mean 1.3% (0.03 Å), and the commonest site was right in all 30 layers, though for I on Ni(100) the lowest structure was a rebuilt one, and not the measured overlayer. It overbound H, O, Cl and I on metals by a mean 12% of the bond to the free atom (0.41 eV in 14 cases, against a mark of 8%), and by 28% in the four with a halogen. On those 14, rev-vdW-DF2 erred by 12% and RPBE by 5%. They take the lowest calculated coverage, which can be below the measured one. In r²SCAN+rVV10, eight changes of a work function, ionisation energy or electron affinity were off by a mean 38% (0.51 eV, against a mark of 25%), and 11 of 12 measured signs were right. The largest error was 87% (2.6 eV), for O on diamond, where the search found a rebuilt layer that the real surface needn't have. Against nine measured enthalpies of reactions among main-group gases, the bare electronic energies were off by a mean 2% (0.16 eV) in r²SCAN+rVV10, 8% in RPBE, 5% in rev-vdW-DF2 and 2% in HSE06. Against four of tungsten's fluorides, which also lack spin–orbit coupling, r²SCAN+rVV10 overbound by a mean 7% (0.9 eV). Removal energies haven't been checked against measurements, and aren't etch rates. They can jump by several eV between coverages, with how well the hole heals. Of about 1,600 whose remaining atoms another calculation also reached, a fifth were over 10% lower with the rest in its lowest known form. RPBE's removal energies can be far below the others'. In one test each on Si, TiN and HfO₂, relaxing the slabs in RPBE at its own volume raised them by 1, 5 and 19% (up to 0.65 eV), which closed under a fifth of that difference. A second search, twice as hard and from another seed, ended over 0.05 eV a cell above or below the first in 3 of 78 plain overlayers, and in 33 of 76 rebuilt layers. Those 33 differed by a median 3% of the mean reaction energy (0.04 eV), and four by over 10%. On the same structures and one k-point, VASP differed from our DFT code by a mean 0.7% in both 173 reaction energies (0.01 eV) and 100 removal energies (0.03 eV). Lower structures can still have been missed. A rebuilt layer's shift of levels depends on the structure that its search ended in, which all the methods share. In 76 such layers a second search moved it by a mean 22% (0.24 eV) in r²SCAN+rVV10, and by up to 2 eV, with a change of sign. It moved 78 plain overlayers' shifts by a mean 4%, and seven of those by 0.05 to 0.5 eV.", "doubts": ["Some of these results are doubtful; see the notes after them."], "lowest_structure_in_r²SCAN+rVV10": "Back bonds broken in the cell: 61. Added atoms that lie beneath a neighbour: 3. Atoms other than H, N, O, S and halogens that lie over 1.2 Å from the starting places that they best match: 10 Al (up to 4.0 Å; 5 lifted by over 1.5 Å, and at most 3.7) and 7 Ni (up to 2.6 Å). With so many moved, another matching of the atoms could give far fewer broken and new bonds. New bonds among the surface's own atoms: 26 Ni–Ni and 7 Al–Ni.", "reaction_energies_eV (negative is downhill)": [{"reaction": "1/2 N₂(g) → N(surface)", "mean_from_the_starting_surface": {"r²SCAN+rVV10": -0.8, "RPBE": -0.21, "rev-vdW-DF2": -0.73}, "methods_on_its_sign": "they agree", "mean_from_8_to_12_in_the_cell": {"r²SCAN+rVV10": -1.27, "RPBE": -0.73, "rev-vdW-DF2": -1.13}}, {"reaction": "N(g) → N(surface)", "mean_from_the_starting_surface": {"r²SCAN+rVV10": -5.59, "RPBE": -5.26, "rev-vdW-DF2": -5.89}, "methods_on_its_sign": "they agree"}, {"reaction": "NH₃(g) → N(surface) + 3/2 H₂(g)", "mean_from_the_starting_surface": {"r²SCAN+rVV10": 0.2, "RPBE": 0.6, "rev-vdW-DF2": 0.11}, "methods_on_its_sign": "they agree"}], "taking_off_an_atom": {"about": "The energy to take one atom of the surface into the gas, alone or with ligands from within 5 Å. PET-MAD-S ranked up to 12 unlike atoms that have enough within that reach, mostly with only their own and the nearest others, and DFT relaxed what the easiest of those left behind. That had no further search, so each value is an upper bound on its reaction's energy in this cell. A lone atom was taken from a modified site. Bonds and moves are net changes, since a like atom can drop into the hole. Only these products were tried.", "from_this_surface": [{"leaves_as": "Ni(g)", "its_unpaired_electrons_in_r²SCAN+rVV10": 2, "energy_eV": {"r²SCAN+rVV10": 5.34, "RPBE": 4.51, "rev-vdW-DF2": 5.33}, "methods_on_the_sign": "they agree", "bonds_cut": {"Ni–Ni": 4, "Al–Ni": 2, "Ni–N": 1}, "atoms_tried": 4, "largest_move_of_the_rest_Å": 0.35, "doubts": ["Some of these results are doubtful; see the notes after them."], "notes_on_the_results": {"doubts": ["It's magnetic in r²SCAN+rVV10 (4.3 μB over all atoms) but hardly or not at all in RPBE, so that may be r²SCAN's known excess of magnetism."]}}], "from_the_starting_surface": [{"leaves_as": "Ni(g)", "its_unpaired_electrons_in_r²SCAN+rVV10": 2, "energy_eV": {"r²SCAN+rVV10": 5.87, "RPBE": 5.21, "rev-vdW-DF2": 5.91}, "methods_on_the_sign": "they agree", "bonds_cut": {"Al–Ni": 6}, "atoms_tried": 1, "largest_move_of_the_rest_Å": 0.11}]}, "the_modified_layer": {"about": "All in r²SCAN+rVV10, as means over each group. For the surface's own atoms, two numbers are the values before and after the modification. Bonds are judged by distance. A back bond joins two of the starting surface's atoms, other than H and terminal groups, and counts as broken once it's 25% longer or another atom has gone into it. ICOHP (more negative for a stronger covalent bond, and not a bond energy) and the bond order ICOBI come from our DFT code's own, still provisional projection, and compare only between bonds of the same elements. Bader's charges are left out where their basins are in doubt. Löwdin's depend on the projection, and show only trends.", "added_atoms": [{"atoms": "6 N, bonded to 3 Al and 1 Ni", "height_over_those_Å": 0.65, "Bader_charge_e": -2.25, "Löwdin_charge_e": -0.99, "N–Ni": {"length_Å": 2.062, "range_Å": [1.99, 2.13], "ICOHP_eV": -1.67, "ICOBI": 0.28}, "N–Al": {"length_Å": 1.913, "range_Å": [1.86, 1.97], "ICOHP_eV": -5.95, "ICOBI": 0.71}}, {"atoms": "2 N, bonded to 4 Al and 1 Ni, with at least one of those over 0.6 Å above it", "height_over_those_Å": 0.15, "Bader_charge_e": -2.36, "Löwdin_charge_e": -0.99, "N–Ni": {"length_Å": 2.138, "ICOHP_eV": -1.27, "ICOBI": 0.2}, "N–Al": {"length_Å": 1.967, "range_Å": [1.91, 2.01], "ICOHP_eV": -4.77, "ICOBI": 0.53}}, {"atoms": "2 N, bonded to 4 Al", "height_over_those_Å": 0.49, "Bader_charge_e": -2.47, "Löwdin_charge_e": -0.98, "N–Al": {"length_Å": 1.977, "range_Å": [1.9, 2.18], "ICOHP_eV": -4.94, "ICOBI": 0.59}}, {"atoms": "1 N, bonded to 2 Al and 3 Ni, with at least one of those over 0.6 Å above it", "height_over_those_Å": 0.18, "Bader_charge_e": -1.83, "Löwdin_charge_e": -1.03, "N–Ni": {"length_Å": 2.053, "range_Å": [1.93, 2.21], "ICOHP_eV": -1.89, "ICOBI": 0.27}, "N–Al": {"length_Å": 1.907, "ICOHP_eV": -5.92, "ICOBI": 0.63}}, {"atoms": "1 N, bonded to 3 Al", "height_over_those_Å": 0.27, "Bader_charge_e": -2.41, "Löwdin_charge_e": -1.03, "N–Al": {"length_Å": 1.851, "ICOHP_eV": -6.55, "ICOBI": 0.83}}], "lowest_and_highest_added_atom_over_the_starting_top_Å": [-0.47, 1.89], "mean_distance_to_the_nearest_like_added_atom_Å": {"N": 3.01}, "the_surface's_atoms": [{"atoms": "2 Al, bonded to 1 N of the added atoms", "rise_Å": 0.04, "Bader_charge_e": [2.0, 1.94], "change_of_Löwdin_charge_e": 0.31, "back_bonds_an_atom": {"before": 8.0, "kept": 6.5, "broken": 1.5, "new": {"Al": 0.5}}, "kept_back_bonds": {"to": "Ni", "length_Å": [2.452, 2.538], "ICOHP_eV": [-1.31, -1.38], "ICOBI": [0.188, 0.213]}}, {"atoms": "1 lifted Al, bonded to 1 N of the added atoms", "rise_Å": 1.55, "Bader_charge_e": [2.0, 2.04], "change_of_Löwdin_charge_e": 0.12, "back_bonds_an_atom": {"before": 8.0, "kept": 4.0, "broken": 4.0, "new": {"Ni": 2.0}}, "kept_back_bonds": {"to": "Ni", "length_Å": [2.427, 2.388], "ICOHP_eV": [-1.37, -2.11], "ICOBI": [0.202, 0.307]}}, {"atoms": "5 Al, bonded to 3 N of the added atoms", "rise_Å": 0.86, "Bader_charge_e": [1.51, 2.36], "change_of_Löwdin_charge_e": 1.13, "back_bonds_an_atom": {"before": 6.0, "kept": 1.8, "broken": 4.2, "new": {"Al": 0.2, "Ni": 0.2}}, "kept_back_bonds": {"to": "Ni", "length_Å": [2.508, 2.598], "ICOHP_eV": [-1.42, -1.08], "ICOBI": [0.242, 0.176]}}, {"atoms": "3 lifted Al, bonded to 3 N of the added atoms", "rise_Å": 2.92, "Bader_charge_e": [1.84, 2.42], "change_of_Löwdin_charge_e": 1.3, "back_bonds_an_atom": {"before": 7.3, "kept": 1.7, "broken": 5.7, "new": {"Ni": 0.3}}, "kept_back_bonds": {"to": "Ni", "length_Å": [2.441, 2.612], "ICOHP_eV": [-1.55, -0.81], "ICOBI": [0.26, 0.139]}}, {"atoms": "2 Al, bonded to 4 N of the added atoms", "rise_Å": 0.49, "Bader_charge_e": [1.51, 2.47], "change_of_Löwdin_charge_e": 1.35, "back_bonds_an_atom": {"before": 6.0, "kept": 2.0, "broken": 4.0}, "kept_back_bonds": {"to": "Ni", "length_Å": [2.521, 2.948], "ICOHP_eV": [-1.32, -0.24], "ICOBI": [0.223, 0.033]}}, {"atoms": "1 lifted Al, bonded to 4 N of the added atoms", "rise_Å": 2.72, "Bader_charge_e": [2.0, 2.48], "change_of_Löwdin_charge_e": 1.43, "back_bonds_an_atom": {"before": 8.0, "kept": 1.0, "broken": 7.0}, "kept_back_bonds": {"to": "Ni", "length_Å": [2.38, 2.777], "ICOHP_eV": [-1.43, -0.24], "ICOBI": [0.228, 0.027]}}, {"atoms": "8 Ni, bonded to 1 N of the added atoms", "rise_Å": -0.52, "Bader_charge_e": [-1.79, -0.61], "change_of_Löwdin_charge_e": -0.02, "size_of_the_Hirshfeld_moment_μB": [0, 0.27], "back_bonds_an_atom": {"before": 6.5, "kept": 3.6, "broken": 2.9, "new": {"Ni": 3.8, "Al": 0.5}}, "kept_back_bonds": {"to": "Al", "length_Å": [2.45, 2.578], "ICOHP_eV": [-1.42, -1.2], "ICOBI": [0.225, 0.19]}}, {"atoms": "1 Ni, bonded to 3 N of the added atoms", "rise_Å": 0.0, "Bader_charge_e": [-1.81, 0.3], "change_of_Löwdin_charge_e": 0.34, "size_of_the_Hirshfeld_moment_μB": [0, 0.91], "back_bonds_an_atom": {"before": 6.0, "kept": 4.0, "broken": 2.0, "new": {"Ni": 3.0}}, "kept_back_bonds": {"to": "Al", "length_Å": [2.431, 2.692], "ICOHP_eV": [-1.53, -0.77], "ICOBI": [0.254, 0.105]}}], "broken_back_bonds_in_the_cell": 61, "the_cell's_net_and_summed_absolute_moments_μB": {"after": [1.43, 4.6]}}, "levels_eV": {"work_function_before_and_after": {"r²SCAN+rVV10": [4.87, 3.9], "RPBE": [4.62, 3.69], "rev-vdW-DF2": [4.89, 4.07]}, "its_change": {"r²SCAN+rVV10": -0.97, "RPBE": -0.93, "rev-vdW-DF2": -0.81}}, "other_structures": {"others_that_r²SCAN+rVV10_relaxed_to_within_0.01_to_0.2_eV_a_cell": 0, "some_with_other_sites_or_bonds (which needn't be the next lowest)": [{"r²SCAN+rVV10_energy_above_this_one_eV_a_cell": 0.89, "added_atoms": "4 N bonded to 3 Al; 2 N bonded to 3 Al and 1 Ni; 2 N bonded to 4 Al, with at least one of those over 0.6 Å above it; 1 N bonded to 1 Al and 3 Ni, with at least one of those over 0.6 Å above it; 1 N bonded to 2 Al and 2 Ni; 1 N bonded to 2 Al and 2 Ni, with at least one of those over 0.6 Å above it; 1 N bonded to 3 Al and 2 Ni. Broken bonds of the surface's own: 54. New ones: 25."}, {"r²SCAN+rVV10_energy_above_this_one_eV_a_cell": 1.16, "added_atoms": "3 N bonded to 3 Al and 1 Ni; 2 N bonded to 3 Al; 2 N bonded to 4 Al, with at least one of those over 0.6 Å above it; 1 N bonded to 2 Al and 1 Ni, with at least one of those over 0.6 Å above it; 1 N bonded to 2 Al and 2 Ni; 1 N bonded to 2 Al and 3 Ni, with at least one of those over 0.6 Å above it; 1 N bonded to 3 Al and 2 Ni, with at least one of those over 0.6 Å above it; 1 N bonded to 4 Al. Broken bonds of the surface's own: 54. New ones: 31."}, {"r²SCAN+rVV10_energy_above_this_one_eV_a_cell": 1.8, "added_atoms": "4 N bonded to 3 Al; 3 N bonded to 2 Al and 2 Ni; 2 N bonded to 3 Al and 2 Ni, with at least one of those over 0.6 Å above it; 1 N bonded to 2 Al and 2 Ni, with at least one of those over 0.6 Å above it; 1 N bonded to 4 Al; 1 N bonded to 4 Al and 1 Ni, with at least one of those over 0.6 Å above it. Broken bonds of the surface's own: 51. New ones: 22."}]}, "structure": {"about": "Relaxed in r²SCAN+rVV10, in Cartesian Å, and without its 32 deepest atoms.", "cell": [[11.43, 0.0, 0.0], [-5.715, 8.082, 0.0], [0.0, 0.0, 26.0]], "added": ["N 3.14 3.70 10.02", "N 5.07 1.07 9.84", "N 1.23 6.45 9.74", "N 4.51 6.70 9.51", "N 8.32 1.30 9.45", "N 6.41 4.02 9.37", "N 1.76 0.81 9.28", "N -1.92 6.18 9.14", "N -0.03 3.49 9.13", "N -4.42 6.53 7.69", "N -0.62 1.06 7.67", "N -2.43 3.79 7.66"], "others": ["Al 4.66 4.83 9.75", "Al 3.29 1.79 9.70", "Al 1.49 4.54 9.63", "Al -0.48 7.31 9.51", "Al 6.65 2.08 9.49", "Al 2.80 7.54 9.45", "Al -5.45 7.72 8.76", "Al -3.51 5.14 8.62", "Al 9.67 2.27 8.62", "Al -0.87 4.93 8.21", "Al 0.99 2.15 8.18", "Ni 3.19 3.59 7.98", "Ni -2.79 7.71 7.94", "Ni 4.81 1.38 7.88", "Ni 1.44 6.16 7.78", "Ni 4.03 5.91 7.66", "Al 5.65 3.75 7.59", "Al 4.44 8.02 6.20", "Ni 6.04 5.79 6.20", "Al 1.56 4.12 6.17", "Ni 7.51 3.67 6.12", "Ni 2.84 1.95 6.11", "Ni 6.99 0.10 6.06", "Al -1.34 8.06 6.04", "Ni -4.26 7.94 6.00", "Ni -0.07 5.95 5.99", "Al -1.49 3.92 5.95", "Ni 0.10 2.01 5.91", "Ni 4.14 4.19 5.90", "Ni -2.79 6.05 5.90", "Ni 5.62 2.14 5.86", "Ni 2.74 6.31 5.83"]}, "notes_on_the_results": {"doubts": ["It's magnetic in r²SCAN+rVV10 (4.6 μB over all atoms) but hardly or not at all in RPBE, so that may be r²SCAN's known excess of magnetism."]}, "run_times": ["r²SCAN+rVV10 relaxation of the starting surface in our DFT code, with other functionals' single points (64 atoms): 1,199 s on 16 vCPUs (AMD EPYC).", "r²SCAN+rVV10 relaxations of a gas in our DFT code, with other functionals' single points, 5 runs (1 to 4 atoms): 29 to 468 s each on 8 vCPUs (AMD EPYC, Intel Xeon).", "relaxations with the treatment undone, on the learned potential PET-MAD-S (1.6): 16 s on 32 vCPUs (AMD EPYC 9755).", "r²SCAN+rVV10 relaxations of the surfaces that products leave behind, in our DFT code, with other functionals' single points, 2 runs (63 to 75 atoms): 813 to 2,345 s each on 32 vCPUs (AMD EPYC 9755, Intel Xeon).", "basin hopping on the learned potentials PET-MAD-XS and PET-MAD-S (1.6), 6 runs (76 atoms): 1,253 to 2,404 s each on 16 vCPUs (AMD EPYC, Intel Xeon).", "random changes to structures, with no calculation: 6 s on 4 vCPUs (Intel Xeon).", "relaxations with a learned potential, and not DFT, 6 runs (76 atoms): 1 to 32 s each on one shared H100.", "r²SCAN+rVV10 relaxations of a coverage's candidates in our DFT code, with other functionals' single points, 6 runs (76 atoms): 2,310 to 5,984 s each on 32 vCPUs (AMD EPYC, AMD EPYC 9755, Intel Xeon, Intel Xeon 6975P-C)."]}